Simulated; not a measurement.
{"film": "amorphous In–Ga–Zn oxide (In:Ga:Zn = 1:4:1)", "defect": "an oxygen vacancy", "method": "Plane-wave PAW DFT in VASP 6.6.1, with the potentials In_d, Ga_d_GW, Zn, O and H, at 450 eV, in a periodic amorphous cell of about 72 metal atoms, made self-consistent at the one k-point (¼, ¼, ¼). Each run begins with a rough one in PBEsol, which in a charged cell gives a BRMIX warning, as it starts from neutral atoms. Every run is a single point at a structure that r²SCAN relaxed in our DFT code, in a cell that a learned potential had quenched. A defect's structure is a minimum from a search about one site. It needn't be the lowest there, nor its charge the stable one. The cell has one defect for about 100 O, and a uniform background cancels any charge. Its O are matched to the perfect film's by the least movement, which also names any vacant site, and a distance from the defect is from the nearest of that site and its H. The O K edge is the absorption of X-rays by one O's 1s electron, in the dipole approximation, as the mean of three polarisations. The cell is made self-consistent, without spin, with a whole 1s electron or half of one taken from that O and from the cell, in the meta-GGA r²SCAN or LAK. With that density held, the empty levels are found at four special k-points. A line's energy is its level, plus the cost in total energy of the whole hole in the same functional, plus one constant for each method, which puts crystalline ZnO's highest peak at 537.6 eV, the median of seven published spectra, which span 1.1 eV. Lines are Gaussians, 1 eV wide at half height, and there are no vibrations or excitations of a second electron. Everything is for 528 to 548 eV. The edge is where the cross-section first reaches 0.25 Mb, the mean energy is weighted by it, and a peak is a maximum that stands out by 3% of the highest. An initial-state shift is the depth of r²SCAN's 1s level with no hole, less the mean in the perfect cell. For that, the levels of the half of the atoms that lie furthest from the defect are aligned with the perfect cell's. The O is the hydroxyl's, or at a vacancy the one within 4 Å whose level the vacancy changes most, up or down. It's compared with the O at the same site of the perfect film. A film's spectrum would be the mean over all its O. The initial-state shifts aren't corrected for the charged defect's periodic images or background. In, Ga and Zn count as bonded to O within 2.65, 2.35 and 2.5 Å, and to H within 2.45, 2.2 and 2.25, and H to O within 1.3.", "film's_making": "The film is modelled by 8 cubic, periodic and stoichiometric cells of 174 atoms, with no surface and no hydrogen of their own. A learned potential cooled each from a melt, at 10 K/ps from 1,900 to 700 K, at no pressure. r²SCAN relaxed the cells to zero pressure, though a cube keeps a shear stress of about 1 GPa, and aged them: it put a vacancy (neutral, and +2) or a proton at each O, or a hydride beside each metal atom, relaxed, undid that and relaxed again, and kept any form that was over 0.04 eV lower with no O–O or metal–metal bond. A wider search can still find lower ones. A sputtered or ALD film isn't made so, and its structure may differ.", "known_errors": "At three sites in r²SCAN with a whole hole, a 3×3×3 mesh in place of the four k-points changed the cross-section by 1% on average, and moved the edge and peaks by at most 0.1 eV, though a faint peak can come or go. No larger cell was tried, and no second code has repeated a spectrum.", "lab_check": "Six measured peaks of crystalline β-Ga₂O₃, In₂O₃ and Mg(OH)₂ were compared with our nearest ones. On the scale that we had fixed beforehand, from the highest peaks of ZnO and MgO, r²SCAN's with a whole hole were 1.0 eV off on average, or 30% of the peaks' spacing, which misses our bar of 15%. That matched different peaks of MgO, so after seeing the spectra we set the scale here on ZnO alone. On it the miss is 0.5 eV (15%) with a whole hole in either functional, which is no fresh test. Half a hole does as well on the oxides, but gives no separate first peak in the hydroxide. The heights weren't checked, and we found no measured spectrum of a film like these or of a defect.", "series": "O K edges: oxygen vacancies in amorphous In–Ga–Zn oxide (In:Ga:Zn = 1:4:1)", "cell": {"name": "cell 2, site 164", "atoms_with_no_defect": "In12 Ga48 Zn12 O102", "side_Å": 12.82, "film's_density_g/cm³": 5.53}, "charge": "+2", "metals_about_the_vacant_site_in_the_perfect_film": "In2Ga", "atoms_within_4_Å_of_the_defect_or_described_below,_by_their_numbers_in_this_cell,_xyz_in_Å": "the vacant site: 0.00 0.00 0.00; Ga 58: -0.78 1.83 0.99; O 119: -1.36 0.38 1.93; O 135: 1.10 2.02 1.00; In 9: 2.07 0.90 -1.10; O 150: -1.44 1.98 -0.74; In 8: -1.78 -1.53 1.15; O 113: -0.95 -2.49 -0.48; O 133: -2.97 -0.72 -0.58; Ga 57: 2.28 0.79 2.01; O 163: 0.68 2.06 -2.30; O 97: 3.15 0.15 0.56; In 6: -1.90 -1.75 -2.22; O 103: 1.39 -0.18 3.25; O 115: 2.50 -0.49 -2.49; Ga 41: -3.22 1.19 -1.16; O 125: -0.62 -0.68 -3.51; O 167: -0.68 -2.37 2.76; Zn 62: -0.80 1.33 -3.45; O 75: 1.31 -3.14 -1.98", "O": "atom 135", "is": "the most changed O within 4 Å", "neighbours_(and_how_many_O_each_metal_has)": "Ga at 1.89 Å (4 O), Ga at 1.98 Å (4 O), Ga at 1.98 Å (4 O), In at 2.57 Å (5 O)", "from_the_defect_Å": 2.51, "in_the_perfect_film": "Ga at 1.87 Å (4 O), Ga at 1.92 Å (5 O), Ga at 1.94 Å (4 O), In at 2.62 Å (6 O)", "moved_from_there_Å": 0.19, "initial-state_shift_in_r²SCAN_eV": 1.39, "of_which_the_change_from_the_perfect_film_eV": 0.86, "absorption_in_the_perfect_film": {"cross-section_in_Mb_at_every_0.5_eV_from_528_eV": {"r²SCAN, whole hole": "0.00 0.00 0.00 0.00 0.00 0.00 0.00 0.00 0.01 0.06 0.15 0.32 0.63 1.11 1.36 1.25 1.12 1.08 1.08 1.15 1.10 0.91 0.82 0.73 0.58 0.46 0.45 0.44 0.38 0.32 0.29 0.29 0.30 0.29 0.28 0.26 0.26 0.29 0.31 0.31 0.29", "r²SCAN, half a hole": "0.00 0.00 0.00 0.00 0.00 0.00 0.00 0.01 0.04 0.09 0.16 0.27 0.50 0.82 0.97 1.00 1.07 1.18 1.30 1.42 1.39 1.24 1.18 1.08 0.85 0.76 0.72 0.61 0.49 0.43 0.40 0.38 0.38 0.36 0.33 0.32 0.34 0.35 0.34 0.33 0.31", "LAK, whole hole": "0.00 0.00 0.00 0.00 0.00 0.00 0.00 0.00 0.02 0.06 0.16 0.33 0.64 1.10 1.33 1.21 1.08 1.05 1.06 1.14 1.06 0.87 0.77 0.70 0.56 0.44 0.43 0.44 0.39 0.32 0.29 0.29 0.29 0.28 0.26 0.25 0.26 0.29 0.30 0.30 0.28"}, "peaks_in_eV_(and_Mb)": {"r²SCAN, whole hole": "535.0 (1.36), 537.6 (1.16)", "r²SCAN, half a hole": "537.7 (1.44)", "LAK, whole hole": "535.0 (1.33), 537.6 (1.14)"}, "edge_eV": {"r²SCAN, whole hole": 533.31, "r²SCAN, half a hole": 533.45, "LAK, whole hole": 533.3}, "mean_energy_eV": {"r²SCAN, whole hole": 538.61, "r²SCAN, half a hole": 539.09, "LAK, whole hole": 538.59}}, "absorption_with_the_defect": {"cross-section_in_Mb_at_every_0.5_eV_from_528_eV": {"r²SCAN, whole hole": "0.00 0.00 0.00 0.00 0.00 0.00 0.00 0.01 0.04 0.10 0.26 0.63 0.95 1.13 1.30 1.31 1.16 0.95 0.84 0.90 1.07 1.04 0.86 0.72 0.59 0.47 0.39 0.35 0.34 0.32 0.28 0.26 0.25 0.26 0.26 0.27 0.25 0.24 0.24 0.28 0.30", "r²SCAN, half a hole": "0.00 0.00 0.00 0.00 0.00 0.00 0.00 0.02 0.07 0.17 0.33 0.51 0.70 0.86 1.01 1.17 1.23 1.19 1.05 1.11 1.39 1.42 1.27 1.08 0.87 0.67 0.57 0.53 0.48 0.41 0.37 0.34 0.32 0.32 0.33 0.32 0.30 0.28 0.30 0.32 0.31", "LAK, whole hole": "0.00 0.00 0.00 0.00 0.00 0.00 0.00 0.02 0.07 0.12 0.31 0.66 0.92 1.08 1.26 1.26 1.10 0.90 0.81 0.92 1.09 1.01 0.80 0.67 0.55 0.45 0.36 0.33 0.33 0.32 0.28 0.27 0.26 0.26 0.26 0.26 0.24 0.23 0.24 0.28 0.30"}, "peaks_in_eV_(and_Mb)": {"r²SCAN, whole hole": "535.2 (1.34), 538.2 (1.09)", "r²SCAN, half a hole": "536.0 (1.23), 538.3 (1.45)", "LAK, whole hole": "535.2 (1.29), 538.1 (1.10)"}, "edge_eV": {"r²SCAN, whole hole": 532.97, "r²SCAN, half a hole": 532.77, "LAK, whole hole": 532.88}, "mean_energy_eV": {"r²SCAN, whole hole": 538.29, "r²SCAN, half a hole": 538.74, "LAK, whole hole": 538.28}}, "change_from_the_perfect_film_eV": {"edge": {"r²SCAN, whole hole": -0.34, "r²SCAN, half a hole": -0.67, "LAK, whole hole": -0.41}, "mean energy": {"r²SCAN, whole hole": -0.31, "r²SCAN, half a hole": -0.34, "LAK, whole hole": -0.32}}, "run_times": ["r²SCAN ground state, with core levels and field gradients, in VASP, 2 runs (173 to 174 atoms): 726 to 913 s each on 16 vCPUs (AMD EPYC).", "r²SCAN single point with a core hole, and its absorption at that density, in VASP, 2 runs (173 to 174 atoms): 2,123 to 3,288 s each on 16 vCPUs (AMD EPYC, Intel Xeon).", "r²SCAN single point with half a core hole, and its absorption at that density, in VASP, 2 runs (173 to 174 atoms): 1,820 to 2,398 s each on 16 vCPUs (AMD EPYC).", "LAK single point with a core hole, and its absorption at that density, in VASP, 2 runs (173 to 174 atoms): 2,308 to 2,516 s each on 16 vCPUs (Intel Xeon).", "LAK ground state, with core levels and field gradients, in VASP, 2 runs (173 to 174 atoms): 1,243 to 1,434 s each on 16 vCPUs (AMD EPYC)."]}